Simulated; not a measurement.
{"material": "rutile TiO₂ with 4 Al for Ti and 2 O vacancies in 12 formula units, with its cations in a quasi-random order, stress-free", "wanted": "its permittivity, soft modes and gap, as a capacitor's dielectric", "series": ["rutile TiO₂ with n times 2 Al for Ti and 1 O vacancy, with its cations in a quasi-random order, stress-free: the share changes"], "method": "Plane-wave PAW DFT in VASP 6.6.1 (a patched build, r10), at 0 K and without spin, in a neutral periodic cell, Ti₈Al₄O₂₂. It has a cutoff of 600 eV, mostly the GW potentials, a correction for Pulay stress, and 8 k-points, moved a quarter of a step off Γ. Its cations' order is the one in that cell whose pair correlations are nearest to a random alloy's. The learned potential PET-MAD relaxed all 108 distinct arrangements of its vacancies. It then searched for distortions from 222 shaken starts, and PBEsol relaxed its lowest 6 minima and went on from the lowest. The arrangements had two searches, of which the second and longer favoured symmetric ones, and replaced the first only if PBEsol put it 3 meV per formula unit lower. As the cell repeats, its added Al atoms form endless sheets of sites under 4.7 Å apart. Each functional relaxed the atoms and the lattice itself, and went on downhill wherever a vibration at Γ was unstable, alone or with a strain, whose stiffness was taken from the learned potential. So only distortions with this cell's period were tried. Force constants are by central differences: along all 99 directions in PBEsol, and along the soft and polar ones (11 in r²SCAN+rVV10 and 16 in the LDA) in the others, with PBEsol's between the rest. Optical permittivities and Born charges are by perturbation theory, which VASP doesn't have for meta-GGAs. So each permittivity that is labelled r²SCAN+rVV10 has that functional's structure and forces, but PBEsol's optical part and Born charges on that structure. For fields of 1 MV/cm, the atoms are relaxed at fixed strain under the field's forces on their zero-field Born charges, with the symmetry that the field leaves. Gaps are on a finer mesh through Γ. A hybrid's is for the r²SCAN+rVV10 structure, as PBEsol's gap there plus the hybrid's change from it on a coarse mesh. The dielectric-dependent hybrid is PBE0 with its share of exact exchange set to 1 over PBEsol's mean optical permittivity there.", "definitions": "Permittivities are relative and at fixed strain, for one domain with classical ions at 0 K, and have no part from moving walls, hopping defects or carriers. a, b and c are the conventional axes of the ideal rutile structure, as this cell deforms them. Where it shears them, values along a, b and c are along the three perpendicular directions that lie nearest to them. A mean is a third of the trace. A numerical range is for every force constant being 0.1 eV/Å² stiffer or softer, and a permittivity is given as over a value where a direction that carries a dipole is too flat to resolve. The permittivity between two fields is the change in electric displacement over the change in field, each applied to the relaxed cell. An axis's soft mode is the lowest transverse vibration that gives at least a tenth of the ions' permittivity along it, or else the one that gives most. Where several give about a tenth, a slight change in the forces can change which that is. A negative frequency is an imaginary one. A polar distortion is one that allows a polarisation which the ions on their ideal sites wouldn't, and may be only a dopant's off-centring. Shifts are from the nearest ideal sites, less the anions' mean shift. Their polarisation has no part from the electrons, and includes that of the atoms that move around a dopant or vacancy, which isn't ferroelectricity. Space groups hold within 0.012 Å, and coordinations are Hoppe's effective ones. A cell's framework is the bonds of the cations on Ti's sites, up to 1.3 times each one's mean length. The cell counts as its phase while it keeps most of the ideal framework's bonds, gains few others, and keeps roughly its shape, so it may be tilted, distorted, or rebuilt around a dopant.", "known_errors": ["Against measurements, where the first method is judged by marks that were set beforehand. In these checks alone, a cell with any polar distortion counts as having a 1/ε of 0, since none of the measured crystals is ferroelectric.", "1/ε of rutile, anatase, SnO₂ and GeO₂ at room temperature, in r²SCAN+rVV10, PBEsol and the LDA: 7 values are off by a mean 27%, 31% and 21%, or with signs −23%, −31% and −19% (mark 20%). That misses.", "1/ε of rutile, titanates and BaZrO₃ under 50 K, in r²SCAN+rVV10, PBEsol and the LDA: 6 values are off by a mean 32%, 49% and 31%, or with signs −27%, −49% and −2.7% (mark 20%). That misses.", "1/ε between undoped oxides or their axes, in r²SCAN+rVV10, PBEsol and the LDA: 20 changes are off by 23%, 24% and 26% of their mean size (mark 50%); the sign is right in 20, 20 and 20 of 20 (mark 80%). That passes. Scored again afterwards, with each polar cell's own permittivity: 20 changes are off by 24%, 26% and 26% of their mean size; the sign is right in 20, 19 and 20 of 20.", "1/ε with doping or alloying, in rutile, perovskites and MgO, where Al in rutile has only a sign, in r²SCAN+rVV10, PBEsol and the LDA: 7 changes are off by 132%, 122% and 136% of their mean size (mark 50%); the sign is right in 8, 5 and 7 of 10 (mark 80%). That misses. Scored again afterwards, with each polar cell's own permittivity: 7 changes are off by 62%, 72% and 63% of their mean size; the sign is right in 8, 6 and 7 of 10.", "SrTiO₃'s permittivity between ±1 MV/cm at room temperature, from a fit that is probably extrapolated, and which of two directions in rutile a field lowers more, in r²SCAN+rVV10, PBEsol and the LDA: 1 value is off by 39%, 54% and 17%, or with signs 39%, 54% and 17% (mark 30%); the sign is right in 1, 1 and 1 of 1 (mark 100%). That misses.", "Undoped oxides' soft modes at room temperature, in r²SCAN+rVV10, PBEsol and the LDA: 11 values are off by a mean 17%, 27% and 15%, or with signs −14%, −27% and −9% (mark 15%). That misses.", "Undoped oxides' lattice constants at room temperature, in r²SCAN+rVV10, PBEsol and the LDA: 12 values are off by a mean 0.2%, 0.3% and 1.2%, or with signs −0.2%, −0.3% and −1.2% (mark 0.5%). That passes.", "Undoped oxides' optical permittivity, which for the first method is PBEsol's on its structure, in r²SCAN+rVV10, PBEsol and the LDA: 7 values are off by a mean 15%, 16% and 15%, or with signs 15%, 16% and 15% (mark 10%). That misses.", "Undoped oxides' gaps, mostly optical ones, in HSE06, the dielectric-dependent hybrid, r²SCAN+rVV10, PBEsol and the LDA: 18 values are off by a mean 8%, 6%, 29%, 42% and 40%, or with signs −2.6%, 3.0%, −29%, −42% and −40% (mark 10%); 11 changes are off by 38%, 20%, 38%, 48% and 43% of their mean size (mark 50%); the sign is right in 10, 11, 10, 9 and 10 of 11 (mark 80%). That passes.", "Undoped rutile TiO₂ is much too soft here. Its permittivity in r²SCAN+rVV10 is about 270 along a and 440 along c, against a measured 90 and 167 at room temperature, and 115 and 251 at 4 K (Samara and Peercy). So it probably turns polar too readily with strain or dopants. In PBEsol even the stress-free crystal distorts, by its vibration at (½, ½, ¼), which the real one doesn't.", "A ferroelectric cell's permittivity is that of one frozen domain. So a dopant or strain that makes it more polar can lower it here, and yet raise it at room temperature, by bringing the Curie point nearer. No such permittivity has a check against measurements.", "A finer k-mesh moved a soft mode's force constant by up to 0.1 eV/Å² in rutile, anatase and SrTiO₃, which is about 3% of a permittivity of 100, and 30% of one of 1,000. Equivalent axes can differ by as much. Four cases were repeated whole on finer meshes, which moved their gaps by under 1%.", "In the first 63 repeats in Quantum ESPRESSO, with other potentials, PBEsol's 1/ε differed by a median 3%. Soft crystals differed more: KTaO₃'s permittivity was about 330 here and 2,500 there, and BaO's 109 and 75.", "A doped cell is one arrangement, and not an average over them. So the arrangement, and the cell's shape, can decide the sign of a change, and of a trend with the share.", "The learned potential slightly favours polar forms. Of the first 135 cells that were searched again from another seed, two ended lower, by 1 and 4 meV per formula unit. "], "static_permittivity_along_a_b_c": {"r²SCAN+rVV10": [38.3, 38.3, 34.0], "PBEsol": [44.6, 44.6, 36.8], "LDA": [36.9, 36.9, 34.0]}, "mean_static_permittivity": {"r²SCAN+rVV10": 36.8, "PBEsol": 42.0, "LDA": 35.9}, "principal_static_permittivities": {"r²SCAN+rVV10": [32.2, 37.5, 40.9], "PBEsol": [34.7, 40.9, 50.3], "LDA": [31.2, 36.4, 40.2]}, "optical_permittivity_along_a_b_c": {"PBEsol on the r²SCAN+rVV10 structure": [5.34, 5.34, 6.05], "PBEsol": [5.29, 5.29, 6.02], "LDA": [5.38, 5.38, 6.07]}, "along b (the most polarisable axis in PBEsol)": {"static_permittivity's_numerical_range": {"r²SCAN+rVV10": [36.7, 40.2], "PBEsol": [41.8, 48.6], "LDA": [35.6, 38.4]}, "permittivity_between_fields_of_±1_MV_per_cm": {"r²SCAN+rVV10": 37.9, "PBEsol": 43.0, "LDA": 36.7}, "polarisation_gained_in_each_field_uC_per_cm2": {"r²SCAN+rVV10": [3.24, 3.3], "PBEsol": [3.65, 3.78], "LDA": [3.15, 3.17]}, "energy_stored_in_each_field_J_per_cm3": {"r²SCAN+rVV10": [1.61, 1.64], "PBEsol": [1.77, 1.85], "LDA": [1.56, 1.57]}}, "soft_mode_along_a_b_c_per_cm": {"r²SCAN+rVV10": [64, 64, 192], "PBEsol": [53, 53, 184], "LDA": [69, 69, 332]}, "its_share_of_the_ions'_permittivity": {"r²SCAN+rVV10": [0.18, 0.18, 0.13], "PBEsol": [0.25, 0.25, 0.13], "LDA": [0.18, 0.18, 0.32]}, "the_cell's_lowest_and_highest_optical_vibration_per_cm": {"PBEsol": [53, 829]}, "gap_eV": {"r²SCAN+rVV10": 2.49, "PBEsol": 2.12, "LDA": 2.09, "HSE06": 3.73, "dielectric-dependent hybrid": 3.8}, "dielectric-dependent_hybrid's_share_of_exact_exchange": 0.179, "space_group": {"r²SCAN+rVV10": "Pm, whose arrangement is itself polar", "PBEsol": "Pm, whose arrangement is itself polar", "LDA": "Pm, whose arrangement is itself polar"}, "a_b_c_A": {"r²SCAN+rVV10": [4.532, 4.532, 2.935], "PBEsol": [4.547, 4.547, 2.931], "LDA": [4.501, 4.501, 2.913]}, "angles_deg": {"r²SCAN+rVV10": [89.7, 89.7, 87.1], "PBEsol": [89.7, 89.7, 86.9], "LDA": [89.7, 89.7, 87.2]}, "volume_per_formula_unit_A3": {"r²SCAN+rVV10": 30.1, "PBEsol": 30.25, "LDA": 29.47}, "mean_polar_shift_of_Ti_along_a_b_c_A": {"r²SCAN+rVV10": [0.02, 0.02, -0.043], "PBEsol": [0.019, 0.019, -0.045], "LDA": [0.024, 0.024, -0.042]}, "polarisation_of_the_ions'_shifts_by_formal_charges_uC_per_cm2": {"r²SCAN+rVV10": 4.4, "PBEsol": 4.8, "LDA": 4.1}, "what_explains_them_in_r²SCAN+rVV10": {"by_element": {"Al": {"mean_bond_A": 1.851, "shortest_bond_A": 1.794, "coordination": 4.9, "largest_shift_A": 0.35, "mean_PBEsol_born_charge_along_a_b_c_e": [3.16, 3.16, 3.65]}, "Ti": {"mean_bond_A": 1.93, "shortest_bond_A": 1.761, "coordination": 5.5, "largest_shift_A": 0.45, "mean_PBEsol_born_charge_along_a_b_c_e": [5.25, 5.25, 6.1]}, "O": {"largest_shift_A": 0.27, "mean_PBEsol_born_charge_along_a_b_c_e": [-2.48, -2.48, -2.88]}}, "framework's_bonds": {"ideal": 66, "lost": 0, "new": 0}, "cations_on_the_sites_beside_each_anion_vacancy": ["Al Al Ti", "Al Al Ti"], "valence_edge": {"over_the_mean_potential_at_the_oxygen_cores_eV": 122.7, "elements'_shares": {"O": 0.98}}, "conduction_edge": {"over_the_mean_potential_at_the_oxygen_cores_eV": 125.19, "elements'_shares": {"Ti": 0.9, "O": 0.09}}}, "changes": {"from": "rutile TiO₂, stress-free", "1000 over the mean static permittivity": {"r²SCAN+rVV10": 24.0, "PBEsol": 21.7, "LDA": 23.7, "methods_agree_on_the_sign": "yes"}, "the permittivity between fields of ±1 MV/cm along the most polarisable axis": {"r²SCAN+rVV10": -266.1, "PBEsol": -372.0, "LDA": -235.3, "methods_agree_on_the_sign": "yes"}, "the gap, in eV": {"r²SCAN+rVV10": 0.28, "PBEsol": 0.25, "LDA": 0.25, "HSE06": 0.33, "dielectric-dependent hybrid": 0.8, "methods_agree_on_the_sign": "yes"}}, "r²SCAN+rVV10_structure": {"cell_A": [[4.645, 4.645, 0.027], [4.416, -4.416, 0.0], [-0.026, -0.026, -8.805]], "fractional_positions": {"Al": "0.9740 0.5000 0.8548; 0.9774 0.5000 0.4791; 0.5367 0.0000 0.8149; 0.9479 0.0000 0.9973", "Ti": "0.9609 0.5000 0.1648; 0.0191 0.0000 0.6755; 0.4995 0.0000 0.5136; 0.0311 0.0000 0.3337; 0.5416 0.0000 0.1876; 0.5693 0.5000 0.6687; 0.4605 0.5000 0.3320; 0.4609 0.5000 0.9920", "O": "0.0029 0.1988 0.8411; 0.0029 0.8012 0.8411; 0.0213 0.2064 0.5018; 0.0213 0.7936 0.5018; 0.1848 0.5000 0.3352; 0.0004 0.1901 0.1574; 0.0004 0.8099 0.1574; 0.1854 0.5000 0.9909; 0.4974 0.2991 0.8246; 0.3201 0.0000 0.6772; 0.7122 0.0000 0.6599; 0.4953 0.3092 0.5073; 0.3208 0.0000 0.3333; 0.7119 0.0000 0.3430; 0.4799 0.2977 0.1621; 0.6695 0.0000 0.9939; 0.4974 0.7009 0.8246; 0.4953 0.6908 0.5073; 0.4799 0.7023 0.1621; 0.8477 0.5000 0.6665; 0.7885 0.5000 0.3299; 0.7859 0.5000 0.0014"}}, "run_times": ["a search with the learned potential PET-MAD, 5 runs (10 to 34 atoms): 32 to 505 s each on 16 vCPUs (AMD EPYC, Intel Xeon).", "a search with the learned potential PET-MAD, 3 runs (34 atoms): 311 to 399 s each on 32 vCPUs (AMD EPYC).", "PBEsol relaxation in VASP, 14 runs (34 atoms): 142 to 705 s each on 32 vCPUs (AMD EPYC, Intel Xeon).", "PBEsol forces on displaced atoms in VASP, 23 runs (34 atoms): 661 to 1,897 s each on 32 vCPUs (AMD EPYC, Intel Xeon).", "r²SCAN+rVV10 relaxation in VASP, 4 runs (34 atoms): 710 to 1,890 s each on 32 vCPUs (AMD EPYC).", "PBEsol permittivity and Born charges by perturbation theory in VASP, 3 runs (34 atoms): 489 to 1,099 s each on 32 vCPUs (AMD EPYC).", "r²SCAN+rVV10 forces on displaced atoms in VASP, 16 runs (34 atoms): 722 to 1,349 s each on 32 vCPUs (AMD EPYC, Intel Xeon).", "r²SCAN+rVV10 relaxation under constant forces in VASP, 2 runs (34 atoms): 753 to 1,102 s each on 32 vCPUs (AMD EPYC).", "r²SCAN+rVV10 levels on a fine mesh in VASP (34 atoms): 556 s on 32 vCPUs (AMD EPYC).", "PBEsol relaxation under constant forces in VASP, 2 runs (34 atoms): 224 to 263 s each on 32 vCPUs (AMD EPYC).", "PBEsol levels on a fine mesh in VASP, 4 runs (34 atoms): 183 to 430 s each on 32 vCPUs (AMD EPYC, Intel Xeon).", "LDA relaxation in VASP, 3 runs (34 atoms): 212 to 799 s each on 32 vCPUs (AMD EPYC).", "LDA forces on displaced atoms in VASP, 11 runs (34 atoms): 81 to 1,127 s each on 32 vCPUs (AMD EPYC, Intel Xeon).", "LDA permittivity and Born charges by perturbation theory in VASP (34 atoms): 671 s on 32 vCPUs (Intel Xeon).", "LDA relaxation under constant forces in VASP, 2 runs (34 atoms): 140 to 220 s each on 32 vCPUs (AMD EPYC, Intel Xeon).", "LDA levels on a fine mesh in VASP (34 atoms): 345 s on 32 vCPUs (AMD EPYC).", "HSE06 single point in VASP, 5 runs (10 to 34 atoms): 59 to 1,505 s each on 32 vCPUs (AMD EPYC, Intel Xeon).", "dielectric-dependent hybrid single point in VASP (34 atoms): 1,159 s on 32 vCPUs (AMD EPYC).", "PBEsol relaxation in VASP, 6 runs (10 to 24 atoms): 11 to 577 s each on 16 vCPUs (AMD EPYC, Intel Xeon).", "PBEsol forces on displaced atoms in VASP, 8 runs (24 atoms): 512 to 931 s each on 16 vCPUs (AMD EPYC, Intel Xeon).", "r²SCAN+rVV10 relaxation in VASP, 2 runs (10 to 24 atoms): 203 to 1,492 s each on 16 vCPUs (AMD EPYC).", "PBEsol permittivity and Born charges by perturbation theory in VASP (24 atoms): 1,226 s on 16 vCPUs (AMD EPYC).", "r²SCAN+rVV10 forces on displaced atoms in VASP, 2 runs (24 atoms): 730 to 773 s each on 16 vCPUs (Intel Xeon).", "LDA relaxation in VASP, 2 runs (10 to 24 atoms): 18 to 877 s each on 16 vCPUs (AMD EPYC, Intel Xeon).", "LDA forces on displaced atoms in VASP (24 atoms): 286 s on 16 vCPUs (Intel Xeon).", "PBEsol levels on a fine mesh in VASP, 2 runs (10 to 24 atoms): 49 to 295 s each on 16 vCPUs (AMD EPYC, Intel Xeon)."]}